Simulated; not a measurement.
{"material": "YGa on c-BN(001)", "family": "contacts to nitride semiconductors", "design": {"semiconductor": "c-BN", "face": "(001)", "contact": "YGa"}, "name": "YGa on c-BN(001)", "semiconductor": "c-BN", "semiconductor_face": "(001)", "contact": "YGa", "contact_structure": "relaxed from COD 2310244", "contact_space_group": "Cmcm", "spin": "none, so any magnetic order is left out", "terminating_element": null, "segregated_element": null, "method": "Periodic cells of alternating semiconductor and contact, each with two interfaces and its own orientation of the contact, which takes the strain. The learned potential PET-MAD chose each cell's endings and arrangement. Our DFT code then relaxed all but the semiconductor's middle in r²SCAN (PAW, 480 eV). A barrier joins r²SCAN's Fermi level to the bulk's HSE06 band edges through the electrostatic potential in that middle, with spin–orbit coupling in the valence edge. It and the interface energy are means of the cell's two interfaces. The interface energy is against the bulk semiconductor and the strained contact, whose strain energy is the learned potential's, at the chemical potentials given, which are in the middle of any range that is left free, and against the pure element for any added atoms. That with no reservoir has each cell at the potentials that favour it least, of those that the two crystals allow. A relaxation has settled once its forces are under 0.12 eV/Å and the next step promises under 0.03 eV, or once they are under 0.35 eV/Å and two steps have gained under 0.03 eV.", "check_against_measurements": {"summary": "This method failed its comparison with measurements on such contacts. Against published electron barriers of 13 contacts on GaN and AlN, it was 1.16 eV off (root mean square), though studies of n-type and p-type layers differ by more than that among themselves. Within one study, the difference between two contacts was 1.00 eV off, which is worse than the 0.42 eV of predicting none. AlGaN₂, BN, most compounds and interface energies are unchecked. That comparison came before the search was made to favour stoichiometric faces, and a rerun of most of its cases was still worse than predicting none. The calculated gaps of GaN and AlN are 3.15 and 5.61 eV, against a measured 3.43 (Liu et al., MRS Proceedings) and 6.02 (Physical Review B 82, 075208, 2010). So these values are this method's, and aren't known to be a real contact's.", "properties": {}}, "notes": ["with one cell, the barrier is that of the arrangement found, and another search could give a different one", "every interface is clean and at 0 K; the search lets the outer 3 to 4 Å of each crystal mix, which for a reactive metal can take up most or all of the contact, as that may be only 11 Å thick", "the search is short and can miss the lowest arrangement, and the barriers have no image lowering or band bending", "the k-mesh is shifted to leave out the zone's centre, so states at a band's very edge aren't sampled; a negative barrier means that the Fermi level lies in the band, and its size is rough", "VASP supplied the band edges' small steps from the k-mesh to the true extrema, and the spin–orbit shift", "in choosing the cells, any more or less N than a stoichiometric face has was priced at whichever end of the semiconductor's range of chemical potentials favours it least"], "electron_barrier_eV": 2.84, "hole_barrier_eV": 2.94, "hse06_band_gap_eV": 5.78, "interface_energy_J_per_m2": 2.51, "interface_energy_with_no_reservoir_J_per_m2": 3.92, "values_are": "means over the cells", "cells_without_a_result": 0, "barrier_standard_error_eV": 0.27, "barrier_standard_error_is": "from the 0.27 eV by which such a contact's cells usually scatter", "chemical_potentials_against_the_elements_eV": {"B": -1.32, "N": -1.32, "Y": -0.78, "Ga": -0.78}, "cells": [{"contact_face": "(010)", "contact_strains_percent": [-0.6, -7.0], "area_angstrom2": 32.6, "formula": "B48Ga8N50Y12", "electron_barrier_eV": 2.84, "hole_barrier_eV": 2.94, "interface_energy_J_per_m2": 2.51, "rough_electron_barriers_at_the_semiconductors_upper_and_lower_faces_from_the_field_in_its_middle_eV": [2.72, 2.96], "k_mesh": [6, 6, 1], "largest_force_eV_per_angstrom": 0.319, "relaxation_settled": true, "thickest_mixed_layer_angstrom": 0.6, "contact_atoms": 20, "contact_atoms_over_3.6_angstrom_from_the_semiconductors": 11, "structure_from_the_learned_potential": {"lattice_angstrom": [[2.555, 5.11, 0.0], [-5.11, 2.555, 0.0], [-2.285, 1.237, 32.296]], "species": ["Ga", "Ga", "Y", "Y", "Y", "N", "N", "Y", "N", "B", "B", "B", "B", "N", "N", "N", "N", "N", "B", "B", "B", "B", "B", "N", "N", "N", "N", "N", "B", "B", "B", "B", "B", "N", "N", "N", "N", "N", "B", "B", "B", "B", "B", "N", "N", "N", "N", "N", "B", "B", "B", "B", "B", "N", "N", "N", "N", "N", "B", "B", "B", "B", "B", "N", "N", "N", "N", "N", "B", "B", "B", "B", "B", "N", "N", "N", "N", "N", "B", "B", "B", "B", "B", "N", "N", "N", "N", "N", "B", "B", "B", "B", "B", "N", "N", "N", "N", "N", "B", "B", "B", "B", "Y", "N", "N", "Y", "Y", "Y", "Ga", "Ga", "Ga", "Ga", "Y", "Y", "Y", "Y", "Ga", "Ga"], "cartesian_positions_angstrom": [[-0.305, 5.485, -13.599], [-3.944, 4.218, -13.369], [-2.912, 6.924, -12.472], [-1.379, 2.804, -12.42], [-0.489, 5.571, -10.823], [-0.989, 1.155, -10.438], [-1.531, 3.724, -10.333], [-3.845, 3.996, -10.127], [-2.539, 6.348, -9.909], [-1.231, 1.275, -9.046], [-1.351, 3.769, -8.965], [1.564, 3.874, -8.864], [-1.508, 6.406, -8.827], [-1.273, 2.528, -8.144], [1.267, 5.147, -8.136], [-1.256, 5.069, -8.128], [1.26, 2.645, -8.113], [-3.829, 2.523, -8.088], [-2.58, 2.539, -7.21], [0.022, 2.566, -7.201], [-2.595, 5.104, -7.181], [0.008, 5.099, -7.178], [-5.075, 2.586, -7.169], [-2.558, 3.824, -6.322], [-2.55, 1.273, -6.31], [-0.003, 3.834, -6.295], [-2.561, 6.389, -6.295], [0.005, 1.291, -6.3], [1.276, 3.833, -5.383], [-1.277, 1.281, -5.393], [-1.282, 3.838, -5.392], [-3.828, 3.833, -5.392], [-1.276, 6.388, -5.393], [1.281, 5.112, -4.507], [1.279, 2.554, -4.507], [-1.277, 2.556, -4.51], [-3.83, 2.555, -4.514], [-1.282, 5.116, -4.506], [-0.001, 5.112, -3.599], [-2.558, 2.556, -3.603], [-2.554, 5.11, -3.598], [0.009, 0.002, -3.602], [0.002, 2.553, -3.598], [0.0, 6.387, -2.71], [-2.555, 3.832, -2.71], [-2.555, 6.387, -2.71], [0.0, 1.278, -2.71], [0.0, 3.832, -2.71], [1.278, 3.832, -1.807], [-1.278, 1.278, -1.807], [-1.278, 3.832, -1.807], [-1.278, 6.387, -1.807], [-3.832, 3.832, -1.807], [1.278, 5.11, -0.903], [-1.278, 2.555, -0.903], [-1.278, 5.11, -0.903], [-3.832, 2.555, -0.903], [-3.832, 5.11, -0.903], [-2.555, 5.11, 0.0], [0.0, 0.0, 0.0], [0.0, 2.555, 0.0], [0.0, 5.11, 0.0], [-2.555, 2.555, 0.0], [-2.555, 6.387, 0.903], [0.0, 1.278, 0.903], [0.0, 3.832, 0.903], [0.0, 6.387, 0.903], [-2.555, 3.832, 0.903], [-1.278, 3.832, 1.807], [-1.278, 6.387, 1.807], [-3.832, 3.832, 1.807], [1.278, 3.832, 1.807], [-1.278, 1.278, 1.807], [-1.278, 5.11, 2.71], [-3.832, 2.555, 2.71], [-3.832, 5.11, 2.71], [1.278, 5.11, 2.71], [-1.278, 2.555, 2.71], [0.003, 2.557, 3.601], [0.004, 5.114, 3.607], [-2.556, 2.538, 3.613], [-2.554, 5.109, 3.604], [-0.004, -0.001, 3.595], [-0.014, 1.279, 4.502], [-2.561, 3.821, 4.517], [-2.562, 6.388, 4.511], [0.019, 3.841, 4.518], [-2.552, 1.264, 4.541], [-1.252, 3.851, 5.378], [-3.871, 3.81, 5.373], [1.288, 3.866, 5.426], [-1.283, 6.363, 5.424], [-1.27, 1.263, 5.429], [-1.324, 5.114, 6.302], [-1.267, 2.572, 6.318], [1.343, 5.116, 6.331], [-3.843, 2.556, 6.343], [1.249, 2.558, 6.382], [-2.522, 4.657, 6.936], [-2.523, 2.862, 7.173], [-2.564, 7.535, 7.178], [-0.061, 2.724, 7.198], [0.082, 5.372, 8.307], [-0.14, 3.043, 8.562], [-2.628, 7.293, 8.562], [-3.775, 3.934, 8.97], [-1.1, 2.928, 10.752], [-2.596, 6.715, 10.822], [0.023, 5.508, 11.618], [-3.761, 4.151, 11.808], [-0.62, 0.971, 13.271], [-1.831, 4.832, 13.287], [0.681, 3.535, 14.064], [-3.132, 2.271, 14.089], [-0.596, 0.976, 16.454], [-1.861, 4.816, 16.458], [0.646, 3.514, 17.225], [-3.103, 2.266, 17.291]]}, "structure_relaxed_in_r2scan": {"lattice_angstrom": [[2.555, 5.11, 0.0], [-5.11, 2.555, 0.0], [-2.129, 1.177, 32.256]], "species": ["Ga", "Ga", "Y", "Y", "Y", "N", "N", "Y", "N", "B", "B", "B", "B", "N", "N", "N", "N", "N", "B", "B", "B", "B", "B", "N", "N", "N", "N", "N", "B", "B", "B", "B", "B", "N", "N", "N", "N", "N", "B", "B", "B", "B", "B", "N", "N", "N", "N", "N", "B", "B", "B", "B", "B", "N", "N", "N", "N", "N", "B", "B", "B", "B", "B", "N", "N", "N", "N", "N", "B", "B", "B", "B", "B", "N", "N", "N", "N", "N", "B", "B", "B", "B", "B", "N", "N", "N", "N", "N", "B", "B", "B", "B", "B", "N", "N", "N", "N", "N", "B", "B", "B", "B", "Y", "N", "N", "Y", "Y", "Y", "Ga", "Ga", "Ga", "Ga", "Y", "Y", "Y", "Y", "Ga", "Ga"], "cartesian_positions_angstrom": [[-0.407, 5.472, -13.658], [-4.022, 4.242, -13.351], [-3.066, 7.077, -12.339], [-1.535, 2.759, -12.38], [-0.705, 5.499, -10.917], [-1.154, 1.098, -10.615], [-1.786, 3.712, -10.308], [-4.077, 3.841, -10.019], [-2.409, 6.527, -9.92], [-1.604, 1.273, -9.17], [-1.425, 3.769, -8.962], [1.651, 3.916, -8.9], [-1.195, 6.428, -8.848], [-1.29, 2.524, -8.185], [1.243, 5.145, -8.193], [-1.258, 5.054, -8.117], [1.304, 2.672, -8.166], [-3.81, 2.533, -8.033], [-2.562, 2.558, -7.202], [0.026, 2.568, -7.28], [-2.556, 5.1, -7.225], [0.012, 5.079, -7.212], [-5.06, 2.587, -7.208], [-2.55, 3.838, -6.313], [-2.537, 1.265, -6.31], [-0.0, 3.817, -6.323], [-2.558, 6.386, -6.307], [0.019, 1.3, -6.338], [1.278, 3.829, -5.415], [-1.262, 1.282, -5.427], [-1.272, 3.837, -5.414], [-3.821, 3.834, -5.415], [-1.268, 6.379, -5.416], [1.29, 5.114, -4.516], [1.275, 2.554, -4.512], [-1.277, 2.556, -4.515], [-3.83, 2.55, -4.518], [-1.273, 5.11, -4.505], [0.009, 5.111, -3.612], [-2.554, 2.556, -3.614], [-2.554, 5.109, -3.612], [0.008, -0.001, -3.612], [-0.0, 2.556, -3.611], [0.0, 6.387, -2.71], [-2.555, 3.832, -2.71], [-2.555, 6.387, -2.71], [0.0, 1.278, -2.71], [0.0, 3.832, -2.71], [1.278, 3.832, -1.807], [-1.278, 1.278, -1.807], [-1.278, 3.832, -1.807], [-1.278, 6.387, -1.807], [-3.832, 3.832, -1.807], [1.278, 5.11, -0.903], [-1.278, 2.555, -0.903], [-1.278, 5.11, -0.903], [-3.832, 2.555, -0.903], [-3.832, 5.11, -0.903], [-2.555, 5.11, 0.0], [0.0, 0.0, 0.0], [0.0, 2.555, 0.0], [0.0, 5.11, 0.0], [-2.555, 2.555, 0.0], [-2.555, 6.387, 0.903], [0.0, 1.278, 0.903], [0.0, 3.832, 0.903], [0.0, 6.387, 0.903], [-2.555, 3.832, 0.903], [-1.278, 3.832, 1.807], [-1.278, 6.387, 1.807], [-3.832, 3.832, 1.807], [1.278, 3.832, 1.807], [-1.278, 1.278, 1.807], [-1.278, 5.11, 2.71], [-3.832, 2.555, 2.71], [-3.832, 5.11, 2.71], [1.278, 5.11, 2.71], [-1.278, 2.555, 2.71], [0.001, 2.562, 3.604], [0.002, 5.114, 3.617], [-2.556, 2.55, 3.616], [-2.556, 5.113, 3.614], [-0.002, -0.002, 3.608], [-0.008, 1.289, 4.499], [-2.555, 3.824, 4.509], [-2.56, 6.39, 4.514], [0.01, 3.839, 4.513], [-2.554, 1.274, 4.532], [-1.246, 3.841, 5.41], [-3.866, 3.815, 5.379], [1.278, 3.871, 5.428], [-1.281, 6.36, 5.434], [-1.272, 1.257, 5.441], [-1.336, 5.108, 6.314], [-1.258, 2.566, 6.335], [1.35, 5.112, 6.321], [-3.826, 2.574, 6.332], [1.249, 2.56, 6.348], [-2.538, 4.715, 6.959], [-2.518, 2.793, 7.204], [-2.554, 7.516, 7.154], [-0.036, 2.7, 7.203], [0.117, 5.334, 8.348], [-0.052, 2.977, 8.567], [-2.639, 7.266, 8.538], [-3.72, 3.798, 9.031], [-1.048, 2.869, 10.745], [-2.578, 6.6, 10.782], [0.071, 5.467, 11.608], [-3.72, 4.065, 11.846], [-0.572, 0.924, 13.286], [-1.8, 4.784, 13.312], [0.715, 3.506, 14.017], [-3.088, 2.198, 14.104], [-0.57, 0.967, 16.414], [-1.813, 4.749, 16.413], [0.711, 3.432, 17.226], [-3.073, 2.191, 17.213]]}}], "notes_on_the_results": {"notes": ["in cell 1 one or more of the contact's atoms have at least four N neighbours, as in their nitride, which the mixed layer's thickness can miss; the barrier is that of this reacted interface", "the search could add or remove atoms at the chemical potentials given, as if from a reservoir, and the interface energy includes what that gained; had the two crystals been their only source, with pure elements left over, the same cells would give 3.92 J/m², or less if those elements reacted in turn"]}, "run_times": ["structure search with the learned potential PET-MAD (118 atoms): 879 s on 16 vCPUs (AMD EPYC).", "r²SCAN relaxation in our DFT code (118 atoms): 90 s on 16 vCPUs (AMD EPYC).", "r²SCAN single point in our DFT code (118 atoms): 180 s on 16 vCPUs (AMD EPYC)."]}